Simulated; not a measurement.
{"formula": "C4H14F2N2O10P2U2", "space_group": "P-1", "property": "spin–orbit splittings at the band edges", "method": {"name": "r²SCAN with spin–orbit coupling", "program": "dft", "known_error": "In our tests on 11 semiconductors with no atom heavier than tellurium, r²SCAN's split-off energies were typically 5% under the measured ones (in Carrier and Wei, arXiv:cond-mat/0403409), while its gaps are usually too narrow, and its spin splittings have had only one test against measurement (Sakano et al., arXiv:1205.3005)."}, "notes": ["The bands, and so the gap, were made self-consistent with spin–orbit coupling, with no atom moved.", "The crystal has an inversion, which with time reversal keeps every level twofold, so no band's spins are split.", "Coordinates of k are in the reciprocal axes of the conventional cell.", "The remaining notes are on the crystal's structure and ground state.", "Where empty 5f levels set the gap, that in r²SCAN+rVV10 can be far narrower than a hybrid functional's, and we haven't tested it against measurement.", "With spin–orbit coupling a gap in r²SCAN+rVV10 is usually too narrow, so it needn't be nearer the real one than the gap without."], "values": {"r²SCAN_gap_without_the_coupling_eV": 2.73, "r²SCAN_gap_with_the_coupling_eV": 2.47, "valence_top_at": "near k = (0.04, 0.29, −0.02)", "conduction_bottom_at": "zone-boundary point k = (0, 0, 0.5)", "valence_spin_splitting_meV": 0, "valence_spin_splitting_coefficient_α_eV_Å": 0, "conduction_spin_splitting_meV": 0, "conduction_spin_splitting_coefficient_α_eV_Å": 0}, "structure": {"cell": {"a": 6.563, "b": 6.883, "c": 9.009, "alpha": 102.76, "beta": 109.6, "gamma": 97.99}, "sites": [["N", "2i", 0.1791, 0.4077, 0.4887], ["H", "2i", 0.0664, 0.8024, 0.7272], ["H", "2i", 0.11, 0.7979, 0.5437], ["H", "2i", 0.1488, 0.4582, 0.7174], ["H", "2i", 0.2376, 0.4851, 0.4184], ["H", "2i", 0.2718, 0.3609, -0.0226], ["H", "2i", 0.2776, 0.3048, 0.5106], ["H", "2i", 0.3728, 0.6327, 0.7127], ["U", "2i", 0.3159, 0.882, 0.2558], ["C", "2i", 0.0578, 0.703, 0.6123], ["C", "2i", 0.1996, 0.551, 0.6466], ["P", "2i", 0.1807, 0.3303, 0.0927], ["O", "2i", 0.0728, 0.7191, 0.9901], ["O", "2i", 0.0797, 0.889, 0.3123], ["O", "2i", 0.2668, 0.5274, 0.2367], ["O", "2i", 0.2651, 0.1567, 0.1547], ["O", "2i", 0.4394, 0.1262, 0.7879], ["F", "2i", 0.5014, 0.1797, 0.4847]], "relaxed_in": "r²SCAN+rVV10", "starting_structure": "a measured one from the Crystallography Open Database"}, "ground_state": {"method": "r²SCAN+rVV10", "program": "dft", "energy_above_hull_meV_per_atom": 126, "magnetic_order": "none"}, "notes_on_the_results": {"notes": ["Without the coupling, the valence edge at Γ has three levels within 285 meV. With it, the second pair of levels there lies 31 meV lower than the first, and the third 226 meV lower. The closest fit to one threefold level has a split-off energy of under 1 meV. That doesn't count as a value, since the fit misses one of the levels by 39 meV.", "Without the coupling, the conduction edge isn't a threefold level that lies clear of the other bands, so it gets no split-off energy."]}, "run_times": {"this_property": ["r²SCAN single point, 2 runs (36 atoms): 11 s (36 k-points) and 25 s (120 k-points) on 16 vCPUs (AMD EPYC).", "r²SCAN single point with band energies, 2 runs (36 atoms, 36 k-points): 22 s (bands at 105 k-points) and 24 s (bands at 46 k-points) on 16 vCPUs (AMD EPYC).", "r²SCAN+SOC single point with band energies (36 atoms, 36 k-points, with a search for the band edges over many further k-points): 12 min on 16 vCPUs (AMD EPYC).", "Together these used 3.6 vCPU-hours."]}}